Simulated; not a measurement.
{"formula": "RbAg2MnCl8", "space_group": "P-1", "property": "effective masses", "method": {"name": "r²SCAN+U+rVV10 without spin–orbit coupling or phonons, as the bare bands' conductivity masses, averaged over each edge's carriers at 300 K", "program": "The DFT code and BoltzTraP2 26.3.1"}, "notes": ["A carrier's mass is the harmonic mean over directions.", "The distance to the next band is the least at one k-point, among the states within 0.1 eV of the edge.", "The moments are held in their order, which a real crystal may have lost at 300 K. Another order, even of nearly the same energy, can halve or double a heavy mass.", "Values are capped at 50 mₑ. A heavier mass is only rough, and the interpolation's noise can make it far too light.", "These masses can depend strongly on the U, and with the same U two codes differed by a quarter in one of our tests. Real carriers in such a crystal may hop as small polarons, which are left out.", "The remaining notes are on the crystal's structure and ground state.", "r²SCAN+U+rVV10 can choose the wrong magnetic order, or give one to a crystal that really has none."], "caution": "Some of these results are doubtful; see the notes after them.", "values": {"electron_mass_mₑ": 5.3, "electron_masses_by_direction_mₑ": {"at 18° from [11−1]": 2.3, "at 5° from [1−1−1]": 8.9, "at 17° from [101]": "over 50"}, "electron_density_of_states_mass_mₑ": 7.0, "effective_density_of_conduction_states_at_300_K_per_cm3": 4.7e+20, "distance_to_the_next_conduction_band_of_its_spin_eV": 0.02, "hole_mass_mₑ": 3.7, "hole_masses_by_direction_mₑ": {"along [10−1]": 1.3, "at 5° from the normal to the ac plane": 47, "at 15° from [101]": "over 50"}, "hole_density_of_states_mass_mₑ": 7.9, "effective_density_of_valence_states_at_300_K_per_cm3": 5.5e+20, "distance_to_the_next_valence_band_of_its_spin_eV": 0.06}, "structure": {"cell": {"a": 6.32, "b": 6.518, "c": 8.074, "alpha": 73.83, "beta": 85.2, "gamma": 88.22}, "sites": [["Rb", "1a", 0, 0, 0], ["Ag", "2i", 0.4155, 0.4989, 0.2166], ["Mn", "1g", 0, 0.5, 0.5], ["Cl", "2i", 0.117, 0.5053, 0.7624], ["Cl", "2i", 0.2495, 0.2355, 0.4776], ["Cl", "2i", 0.2764, 0.7789, 0.341], ["Cl", "2i", 0.4992, 0.2275, 0.063]], "relaxed_in": "r²SCAN+U+rVV10 (U = 1.7 eV on Mn)", "starting_structure": "a calculated one from the Alexandria database"}, "ground_state": {"method": "r²SCAN+U+rVV10", "program": "dft", "energy_above_hull_meV_per_atom": 54, "magnetic_order": "antiferromagnetic"}, "notes_on_the_results": {"notes": ["Electrons: 2.28 mₑ at 18° from [11−1], 8.92 at 5° from [1−1−1] and 64 at 17° from [101], with a harmonic mean of 5.30. Their density-of-states mass, with all bands and valleys, is 7.03 mₑ. At the edge's own wavevector, the next band of its spin lies 0.23 eV higher. Among the states within 0.1 eV of the edge, that vertical distance falls to about 0.02 eV.", "Holes: 1.29 mₑ along [10−1], 47.0 at 5° from the normal to the ac plane and 200 at 15° from [101], with a harmonic mean of 3.75. Their density-of-states mass, with all bands and valleys, is 7.85 mₑ. At the edge's own wavevector, the next band of its spin lies 0.25 eV lower. Among the states within 0.1 eV of the edge, that vertical distance falls to about 0.06 eV.", "The gap of these bands, 0.44 eV, is well under HSE06's, 1.41, but HSE06 can overstate the gaps of such compounds, so either may be the nearer.", "The real crystal may be a metal, without these band edges.", "The magnetic cell is twice as large as the crystal's primitive cell. That folds the bands, so the next band can be the same one, brought from another wavevector.", "The remaining notes are on the crystal's structure and ground state.", "The crystal has moments on Ag, which has no U, and in our tests on such compounds the gap in r²SCAN+U+rVV10 was typically a third of HSE06's."], "on_the_method": {"known_error": "We have no test on magnets or on bands as narrow as its electrons' and holes', whose masses depend strongly on the functional and the U, and whose real carriers often hop as small polarons."}}, "run_times": {"this_property": ["r²SCAN+U+rVV10 single point with band energies, 6 runs (24 atoms, 72 k-points, spin-polarised): from 38 s (bands at 1 k-point) to 4.2 min (bands at 320 k-points) on 16 vCPUs, summing to 11 min.", "BoltzTraP2, band interpolation and Boltzmann transport (24 atoms, 12 bands, 461 irreducible k-points): 4 s on 4 vCPUs (AMD EPYC).", "Together these used 2.9 vCPU-hours."]}}